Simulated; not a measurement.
{"formula": "PrMgGa", "space_group": "P-62m", "property": "Bader charges", "method": {"name": "r²SCAN, with Bader's analysis of the density", "program": "our DFT code", "known_error": "In our tests on ten compounds of lanthanides with 4f in the core, our DFT code's charge on the lanthanide was 0.03 to 0.08 e higher than VASP's, and no other element's differed by more."}, "notes": ["Sites are numbered by element in the order of the structure's list, and are given only where an element's atoms differ by 0.05 e or more.", "A Bader charge is not an oxidation state: in a salt it's usually smaller, and in an alloy it also counts how the atoms share the space.", "Our own script averages the atoms' charges, and gives any maximum of the density on a bond between two like atoms of a non-metal or metalloid to those atoms.", "Electrons between the atoms, as in an electride, count as an atom's unless the density has a maximum there.", "The remaining notes are on the crystal's structure and ground state.", "Pr is calculated as trivalent, with its 4f electrons held in the core, so their moment and levels are left out. Its PAW file is pslibrary's, regenerated with an added f projector that was set by agreement with VASP."], "caution": "The crystal's structure or ground state is in some doubt; see the notes after the results.", "values": {"mean_charges_e": {"Pr": 1.25, "Mg": 1.29, "Ga": -2.54}, "charges_of_unlike_sites_e": {"Ga1": -2.93, "Ga2": -2.35}, "mean_basin_volumes_Å3": {"Pr": 24.5, "Mg": 9.3, "Ga": 40.3}}, "structure": {"cell": {"a": 7.504, "c": 4.558}, "sites": [["Pr", "3f", 0.4224, 0, 0], ["Mg", "3g", 0.7583, 0, 0.5], ["Ga", "1a", 0, 0, 0], ["Ga", "2d", "1/3", "2/3", 0.5]], "relaxed_in": "r²SCAN", "starting_structure": "a measured one from the Crystallography Open Database"}, "ground_state": {"method": "r²SCAN", "program": "our DFT code", "energy_above_hull_meV_per_atom": 0, "magnetic_order_without_4f_moments": "none"}, "notes_on_the_results": {"notes": ["The remaining notes are on the crystal's structure and ground state.", "Learned potentials relaxed some other structures of this formula and put them higher, and DFT didn't calculate them, so one may still be lower."]}, "run_times": {"this_property": ["Our DFT code, r²SCAN single point with Bader charges (9 atoms, 539 k-points): 32 s on 4 vCPUs (AMD EPYC)."]}}